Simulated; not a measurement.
{"formula": "Ni2PTe2", "space_group": "P6_3/mmc", "property": "band gap", "method": {"name": "HSE06, without phonons or spin–orbit coupling, but for the values that name the coupling", "program": "dft", "known_error": "In our tests HSE06 closed several narrow gaps, of up to 0.3 eV, and an optical one of 0.75 eV. A zero can also be false where the real crystal has a lower symmetry."}, "notes": ["The calculation keeps the crystal's symmetry, so it could miss a gap that needs orbitals or charges to order, or atoms to pair."], "structure": {"cell": {"a": 3.565, "c": 17.787}, "sites": [["Ni", "4e", 0, 0, 0.1837], ["P", "2c", "1/3", "2/3", 0.25], ["Te", "4f", "1/3", "2/3", 0.6014]], "relaxed_in": "r²SCAN+rVV10", "starting_structure": "a guess, made by putting other elements into another crystal's structure, and relaxing or resizing it with learned potentials"}, "values": {"band_gap_eV": 0.0, "band_gap_with_spin_orbit_eV": 0.0}, "ground_state": {"method": "r²SCAN+rVV10", "program": "dft", "energy_above_hull_meV_per_atom": 79, "band_gap_eV": 0.0, "band_gap_with_spin_orbit_eV": 0.0, "magnetic_order": "none"}, "notes_on_the_results": {"notes": ["When HSE06 is made self-consistent with spin–orbit coupling, there is still no gap."]}, "run_times": {"this_property": ["HSE06 single point with band energies (10 atoms, 128 k-points, bands at 5 k-points): 49 s on 16 vCPUs (AMD EPYC).", "HSE06 single point (10 atoms, 128 k-points): 22 s on 16 vCPUs (AMD EPYC).", "r²SCAN+SOC single point with band energies (10 atoms, 162 k-points, with a search for the band edges over many further k-points): 10 s on 16 vCPUs (AMD EPYC).", "HSE06+SOC single point with band energies (10 atoms, 128 k-points, bands at 1 k-point): 2.5 min on 32 vCPUs (AMD EPYC).", "r²SCAN single point, 2 runs (10 atoms): 10 s (98 k-points) and 16 s (588 k-points) on 4 vCPUs (AMD EPYC).", "r²SCAN single point with band energies (10 atoms, 363 k-points, bands at 111 k-points): 11 s on 16 vCPUs (AMD EPYC).", "Together these used 1.8 vCPU-hours."]}}